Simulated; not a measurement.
{"guest": "Cu", "face": "CoSi₂(110)", "about": "Cu in place of Si, from the face inwards. That bears on whether it gathers at the face of a growing film of CoSi2, or is buried in it. The face was cut from the crystal with a = 5.35 Å, with Co and Si outermost.", "method": "Plane-wave PAW DFT in VASP 6.6.1, with its usual datasets at 450 eV. rev-vdW-DF2 made the structures, from the proposals of the learned potential PET-MAD. RPBE, BEEF-vdW and r²SCAN+rVV10 are single points on those, with all lengths scaled to each one's own lattice. The face is an ideal one, in a small cell with no other defect, and energies are electronic unless they say otherwise. The slab is Co24Si48, 9.5 Å thick with its lowest 24 atoms held, in a cell of 0.81 nm² by 23 Å. Its k-mesh is 2×2 shifted for structures and 4×4 shifted for energies, which are extrapolated from a Gaussian smearing of 0.2 eV, and have a dipole correction. The slab's runs have no spin, and each state was tested for a magnet from one start in rev-vdW-DF2. Against rev-vdW-DF2's, lengths are +0.7% in RPBE, +0.2% in BEEF-vdW, -0.7% in r²SCAN+rVV10. The guest is counted from solid Cu, and the atom that it replaces from solid Si, which needn't be in equilibrium with this compound.", "search": "One Si atom was replaced in each of 3 of its planes. At each site, PET-MAD relaxed 32 starts up to 1.5 Å off the site, and DFT the lowest one or two that stayed within 2.4 Å of it and left the other atoms on theirs. Any structure in which whole planes of the film had slid was set aside, even if lower, since these values are for the unfaulted film. The guest may be lower between the atoms, on top of the face, or where a neighbour has filled the site, none of which is sought here, and nor is any barrier.", "known_errors": ["Our check against measurements, mostly quoted ones, had only lone atoms in pure metals, with no halogen and only two on a lattice site. It added the interstitials' zero-point energies. For the deepest H's energy against the enthalpy of solution in the bulk, in 14 cases (H), rev-vdW-DF2 was off by a mean 0.11 eV (24% of their mean size), and by 21% in the changes between them, which met our mark. The first figure is 42% in RPBE, 52% in BEEF-vdW and 23% in r²SCAN+rVV10. For the face's state against the deepest, beside the enthalpy of segregation, in 15 cases (C, S, Si and H), rev-vdW-DF2 was off by a mean 0.29 eV (23% of their mean size), and by 56% in the changes between them, which missed our mark. The first figure is 25% in RPBE, 25% in BEEF-vdW and 30% in r²SCAN+rVV10. Those on a lattice site were off by 0.70 eV (50%) and 0.75 eV (79%), against measurements that we had marked beforehand as weak.", "In random samples, the differences between a case's states and tops moved by a mean 0.01 eV (1% of their mean size) and at most 0.10 eV, in 174 cases, with two more k-points each way in rev-vdW-DF2. Lone atoms' formation energies then moved by a mean 0.01 eV (1% of their mean size) and at most 0.14 eV, in 171 cases. The Bader charges' grid wasn't tested.", "Our DFT code, a second code with its own datasets, differed on the energies between states and tops by a mean 0.02 eV (1% of their mean size) and at most 0.14 eV, in 122 cases, and in r²SCAN+rVV10 by a mean 0.02 eV (1% of their mean size) and at most 0.15 eV, in 122 cases. It didn't repeat the formation energies.", "On lattice sites, a larger slab moved those differences in rev-vdW-DF2 by a mean 0.11 eV (13% of their mean size) and at most 0.53 eV, in 18 cases, and the formation energies by a mean 0.09 eV (5% of their mean size) and at most 0.59 eV, in 20 cases.", "Between the atoms, a larger slab moved those differences in rev-vdW-DF2 by a mean 0.08 eV (4% of their mean size) and at most 0.37 eV, in 9 cases, and the formation energies by a mean 0.05 eV (4% of their mean size) and at most 0.20 eV, in 9 cases.", "With three times the starts, on the same potential, 1 of 119 states and 1 of 15 tops were new or over 0.05 eV lower."], "sites": [{"site_under_the_outermost_atoms_Å": 0.0, "the_guest_lies": "in the site", "formation_energy_eV": {"rev-vdW-DF2": 0.9, "RPBE": 0.79, "BEEF-vdW": 0.75, "r²SCAN+rVV10": 1.07, "range": "0.32 eV, 36% of their mean size", "signs": "agree"}, "energy_over_that_at_3.8_Å_eV": {"rev-vdW-DF2": -0.48, "RPBE": -0.55, "BEEF-vdW": -0.62, "r²SCAN+rVV10": -0.57, "range": "0.14 eV, 25% of their mean size", "signs": "agree"}, "in_rev-vdW-DF2": {"move_off_the_site_Å": 0.15, "height_over_the_clean_face's_outermost_atoms_Å": 0.09, "nearest_neighbours_Å": {"Co": [2.37, 2.44, 2.44], "Si": [2.58, 2.59, 2.73, 2.73]}, "bader_charge_e": 0.05, "largest_move_of_a_film_atom_Å": 0.17, "it_and_its_neighbours_Å": "Cu 0.00 0.00 0.09; Co -0.72 -1.01 -1.93; Co -0.78 2.31 -0.02; Co 2.44 0.03 -0.02; Si -1.49 -2.10 -0.09; Si 1.49 2.11 -0.07; Si 1.60 -1.03 -1.86; Si -1.51 1.16 -1.86"}}, {"site_under_the_outermost_atoms_Å": 1.9, "the_guest_lies": "in the site", "formation_energy_eV": {"rev-vdW-DF2": 1.51, "RPBE": 1.48, "BEEF-vdW": 1.52, "r²SCAN+rVV10": 1.82, "range": "0.34 eV, 21% of their mean size", "signs": "agree"}, "energy_over_that_at_3.8_Å_eV": {"rev-vdW-DF2": 0.13, "RPBE": 0.14, "BEEF-vdW": 0.14, "r²SCAN+rVV10": 0.18, "range": "0.05 eV, 34% of their mean size", "signs": "agree"}, "in_rev-vdW-DF2": {"move_off_the_site_Å": 0.03, "height_over_the_clean_face's_outermost_atoms_Å": -1.9, "nearest_neighbours_Å": {"Co": [2.44, 2.46, 2.46, 2.52], "Si": [2.44, 2.44, 2.58, 2.6, 2.6, 2.63]}, "bader_charge_e": -0.01, "largest_move_of_a_film_atom_Å": 0.23, "it_and_its_neighbours_Å": "Cu 0.00 0.00 -1.90; Co -0.80 -1.13 -3.90; Si 1.41 -1.09 -0.22; Si -1.50 0.96 -0.22; Co 2.46 0.01 -1.90; Co -0.81 2.32 -1.89; Co -0.85 -1.20 0.15; Si -1.49 -2.11 -1.85; Si -1.49 1.07 -3.74; Si 1.51 -1.05 -3.74; Si 1.52 2.15 -1.88"}}, {"site_under_the_outermost_atoms_Å": 3.8, "the_guest_lies": "in the site", "formation_energy_eV": {"rev-vdW-DF2": 1.38, "RPBE": 1.34, "BEEF-vdW": 1.37, "r²SCAN+rVV10": 1.64, "range": "0.30 eV, 21% of their mean size", "signs": "agree"}, "in_rev-vdW-DF2": {"move_off_the_site_Å": 0.02, "height_over_the_clean_face's_outermost_atoms_Å": -3.78, "nearest_neighbours_Å": {"Co": [2.37, 2.38, 2.38, 2.39], "Si": [2.62, 2.65, 2.66, 2.66, 2.67, 2.67]}, "bader_charge_e": 0.06, "largest_move_of_a_film_atom_Å": 0.1, "it_and_its_neighbours_Å": "Cu 0.00 0.00 -3.78; Co -0.79 -1.11 -5.72; Co 2.38 -0.01 -3.79; Co -0.80 2.24 -3.79; Co -0.80 -1.14 -1.84; Si 1.51 2.14 -3.81; Si -1.53 -2.17 -3.79; Si -1.53 1.09 -1.89; Si 1.54 -1.08 -1.89; Si -1.54 1.08 -5.67; Si 1.53 -1.09 -5.67"}}], "run_times": ["rev-vdW-DF2 single points on a crystal at several volumes in VASP, 3 runs (1 to 3 atoms): 390 to 406 s each on 16 vCPUs (AMD EPYC).", "RPBE single points on a crystal at several volumes in VASP, 3 runs (1 to 3 atoms): 23 to 37 s each on 16 vCPUs (AMD EPYC).", "BEEF-vdW single points on a crystal at several volumes in VASP, 3 runs (1 to 3 atoms): 333 to 445 s each on 16 vCPUs (AMD EPYC).", "r²SCAN+rVV10 single points on a crystal at several volumes in VASP, 3 runs (1 to 3 atoms): 81 to 367 s each on 16 vCPUs (AMD EPYC).", "a search with the learned potential PET-MAD, 4 runs (72 atoms): 59 to 92 s each on 16 vCPUs (AMD EPYC, Intel Xeon).", "rev-vdW-DF2 relaxation of a slab in VASP, with the learned potential PET-MAD choosing the steps, 7 runs (72 atoms): 242 to 625 s each on 16 vCPUs (AMD EPYC).", "rev-vdW-DF2 single point on a slab in VASP, with Bader's charges by critic2, 4 runs (72 atoms): 464 to 645 s each on 16 vCPUs (AMD EPYC, Intel Xeon).", "RPBE, BEEF-vdW and r²SCAN+rVV10 single points on a slab in VASP, 4 runs (72 atoms): 2,186 to 3,185 s each on 16 vCPUs (AMD EPYC, Intel Xeon).", "rev-vdW-DF2 test for spin in VASP, 4 runs (72 atoms): 812 to 1,196 s each on 16 vCPUs (AMD EPYC, Intel Xeon)."]}